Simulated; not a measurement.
{"formula": "CaSeO4·2H2O", "space_group": "C2/c", "property": "one free layer's structure and bands, and the energy to peel it off the crystal", "method": {"name": "r²SCAN+rVV10, with HSE06 for the gap that is marked so", "program": "dft", "known_error": "In our tests its exfoliation energies lay within the wide scatter of measurements for three crystals and 35% under the one measurement for a fourth, the gaps of 11 monolayers were on average a fifth narrower than tunnelling spectra give on a substrate (which itself narrows them), and the ionisation energies of three dichalcogenides were within 0.15 eV of the usual values on a substrate, so that with the narrow gaps their affinities came out 0.4 to 0.6 eV too large, while wide-gap BN's ionisation energy was 1.5 eV too small. Those tests were all without HSE06."}, "notes": ["The layers touch through hydrogen atoms and may be held by hydrogen bonds, which hold none of the crystals in our tests.", "The layer's values leave out spin–orbit coupling.", "The shortest contact between the crystal's layers is H–O.", "The layer was relaxed with about 14 Å of vacuum between its images, keeping its symmetry, and wasn't tested for distortions or unstable vibrations. Its cell is converged to about 0.3% by its stress, with any steps made between relaxations in fixed cells.", "The space group and the ground state are the bulk crystal's, as are the sizes of the errors in the later notes, though their warnings about the method hold for the layer too.", "The remaining notes are on the crystal's structure and ground state.", "The gap in r²SCAN+rVV10 is typically 20 to 30% too narrow, by our tests."], "caution": "Some of these results are doubtful; see the notes after them.", "values": {"exfoliation_energy_meV_per_Å2": 41.9, "exfoliation_energy_meV_per_atom": 58, "layer_band_gap_eV": 5.08, "layer_gap_is_direct": true, "layer_valence_top_at": "Γ", "layer_conduction_bottom_at": "Γ", "layer_band_gap_hse06_eV": 6.29, "layer_ionisation_energy_eV": 7.04, "layer_electron_affinity_eV": 1.96, "layer_magnetic_order": "none", "layer_thickness_between_outermost_nuclei_Å": 6.98, "layer_strain_when_freed_percent": {"least": -3.1, "greatest": 1.2}, "layer_spacing_in_the_crystal_Å": 7.69, "shortest_contact_between_layers_Å": 1.79}, "structure": {"free_layer": {"layer_group_in_its_standard_setting": "p112/a", "cell": {"a": 5.601, "b": 6.478, "gamma": 115.55}, "columns": ["element", "x", "y", "height_Å"], "atoms": [["Ca", 0.5, 0.25, -1.287], ["Ca", 0.5, 0.75, 1.287], ["H", 0.4982, 0.9368, -3.492], ["H", 0.5018, 0.5632, -3.492], ["H", 0.2284, 0.4863, -2.746], ["H", 0.7716, 0.0137, -2.746], ["H", 0.2284, 0.9863, 2.746], ["H", 0.7716, 0.5137, 2.746], ["H", 0.4982, 0.4368, 3.492], ["H", 0.5018, 0.0632, 3.492], ["Se", 0.0, 0.75, -1.293], ["Se", 0.0, 0.25, 1.293], ["O", 0.3743, 0.4447, -2.951], ["O", 0.6257, 0.0553, -2.951], ["O", 0.0422, 0.9738, -2.215], ["O", 0.9578, 0.5262, -2.215], ["O", 0.2685, 0.8427, -0.369], ["O", 0.7315, 0.6573, -0.369], ["O", 0.2685, 0.3427, 0.369], ["O", 0.7315, 0.1573, 0.369], ["O", 0.0422, 0.4738, 2.215], ["O", 0.9578, 0.0262, 2.215], ["O", 0.3743, 0.9447, 2.951], ["O", 0.6257, 0.5553, 2.951]], "relaxed_in": "r²SCAN+rVV10"}, "bulk_crystal": {"cell": {"a": 6.472, "b": 15.383, "c": 5.78, "beta": 116.8}, "sites": [["Ca", "4e", 0, 0.1678, 0.25], ["H", "8f", 0.2447, 0.0038, 0.574], ["H", "8f", 0.2443, 0.4154, 0.2575], ["Se", "4e", 0, 0.6707, 0.25], ["O", "8f", 0.1, 0.2691, 0.5884], ["O", "8f", 0.2227, 0.0666, 0.567], ["O", "8f", 0.2253, 0.3882, 0.9417]], "relaxed_in": "r²SCAN+rVV10", "starting_structure": "a calculated one from the Materials Project"}}, "ground_state": {"method": "r²SCAN+rVV10", "program": "dft", "energy_above_hull_meV_per_atom": 3, "magnetic_order": "none"}, "notes_on_the_results": {"notes": ["The layer changes its shape when it's freed, with atoms moving by up to 0.6 Å.", "Where the edges lie is less sure than the gap, since other valleys may come close.", "In HSE06, by the DFT code, at the same positions and without spin–orbit coupling, the layer's gap is 6.29 eV, direct or nearly so. The crystal's gap in HSE06 is 6.42 eV."]}, "run_times": {"this_property": ["r²SCAN+rVV10 single point, 6 runs (24 atoms, 4×4×4 k-mesh): 7 to 11 s each on 16 vCPUs (AMD EPYC), summing to 52 s.", "r²SCAN+rVV10 single point, 2 runs (24 atoms, 16 k-points, cell with vacuum): 20 s each on 4 vCPUs (AMD EPYC).", "r²SCAN+rVV10 relaxation in a fixed cell, 7 runs (24 atoms): from 10 s (16 k-points, cell with vacuum, 5 steps) to 29 s (16 k-points, cell with vacuum, 15 steps) on 16 vCPUs (AMD EPYC), summing to 1.8 min.", "r²SCAN+rVV10 single point with band energies, 2 runs (24 atoms, 16 k-points, cell with vacuum): 12 s (bands at 28 k-points) and 27 s (bands at 47 k-points) on 16 vCPUs (AMD EPYC).", "HSE06 single point with band energies (24 atoms, 12 k-points, bands at 3 k-points, cell with vacuum): 30 s on 32 vCPUs (AMD EPYC).", "HSE06 single point with band energies (24 atoms, 24 k-points, bands at 2 k-points): 22 s on 16 vCPUs (AMD EPYC).", "Together these used 77 vCPU-minutes."]}}